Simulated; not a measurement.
{"formula": "Sr4SnTe5", "space_group": "I4/mmm", "property": "quasiparticle band gap", "method": {"name": "G₀W₀ from r²SCAN, without phonons or spin–orbit coupling, but for the values that name the coupling", "program": "dft", "known_error": "In our tests on 16 semiconductors with heavy atoms, none an oxide, G₀W₀ from r²SCAN missed the measured band gap by 0.2 eV on average without spin–orbit coupling, and by 0.13 with it."}, "notes": ["For the gap with spin–orbit coupling, each band edge is moved as the coupling moves it in r²SCAN.", "The DFT code gives the quasiparticle levels, and our own scripts extrapolate them in plane waves and k-points and interpolate them onto a denser mesh of k-points.", "Coordinates of k are in the reciprocal axes of the conventional cell."], "values": {"band_gap_eV": 1.4, "gap_type": "direct", "valence_top_at": "zone-boundary point k = (0.5, 0, 0.5)", "conduction_bottom_at": "zone-boundary point k = (0.5, 0, 0.5)", "least_direct_gap_eV": 1.4, "numerical_error_eV": 0.09, "quasiparticle_weight_at_valence_top": 0.76, "quasiparticle_weight_at_conduction_bottom": 0.77, "gap_between_the_same_states_in_r²SCAN_eV": 1.03, "gap_between_the_same_states_with_bare_exchange_eV": 4.3, "band_gap_with_spin_orbit_eV": 1.26, "least_direct_gap_with_spin_orbit_eV": 1.26}, "structure": {"cell": {"a": 4.669, "c": 33.121}, "sites": [["Sr", "4e", 0, 0, 0.1994], ["Sr", "4e", 0, 0, 0.4011], ["Sn", "2a", 0, 0, 0], ["Te", "2b", 0, 0, 0.5], ["Te", "4e", 0, 0, 0.0978], ["Te", "4e", 0, 0, 0.3002]], "relaxed_in": "r²SCAN+rVV10", "starting_structure": "a calculated one from the Alexandria database"}, "ground_state": {"method": "r²SCAN+rVV10", "program": "dft", "energy_above_hull_meV_per_atom": 20, "band_gap_eV": 1.01, "band_gap_with_spin_orbit_eV": 0.88, "magnetic_order": "none"}, "notes_on_the_results": {"notes": ["G₀W₀ starts from r²SCAN without rVV10, whose gap on this structure is 1.03 eV.", "On 49 k-points, with the screening and the empty bands cut off at 100 eV, G₀W₀'s gap is an unconverged 1.31 eV. Extrapolating the mesh, from 25 and 49 points, changes that by −0.01 eV. Extrapolating the basis, by runs with harder PAW files and cutoffs of up to 260 eV on a coarser mesh, and by a remainder that is fitted to higher cutoffs in small cells, changes it by +0.10 eV. An edge lies between the mesh's points, where the correction is interpolated. The numerical error is about ±0.09 eV, mostly from the basis."]}, "run_times": {"this_property": ["G₀W₀@r²SCAN quasiparticle energies with their ground state, 3 runs (10 atoms): from 22 s (25 k-points, 887 bands, 100 eV screening cutoff) to 64 s (2×2×2 k-mesh, 1,809 bands, 165 eV screening cutoff) on 16 vCPUs, summing to 2.5 min.", "G₀W₀@r²SCAN quasiparticle energies with their ground state, 2 runs (10 atoms, 2×2×2 k-mesh): 43 s (887 bands, 100 eV screening cutoff) and 1.9 min (953 bands, 105 eV screening cutoff) on 4 vCPUs (Intel Xeon).", "G₀W₀@r²SCAN quasiparticle energies with their ground state (10 atoms, 2×2×2 k-mesh, 3,508 bands, 260 eV screening cutoff): 2.6 min on 60 vCPUs (Intel Xeon).", "r²SCAN+rVV10 single point with band energies, 2 runs (10 atoms, 25 k-points): 8 s (bands at 1 k-point) and 13 s (bands at 14 k-points) on 4 vCPUs (Intel Xeon).", "r²SCAN single point, 2 runs (10 atoms): 11 s (25 k-points) and 19 s (128 k-points) on 4 vCPUs (AMD EPYC).", "r²SCAN single point with band energies, 2 runs (10 atoms, 25 k-points): 13 s (bands at 14 k-points) and 25 s (bands at 50 k-points) on 4 vCPUs (AMD EPYC).", "r²SCAN+SOC single point with band energies (10 atoms, 25 k-points, with a search for the band edges over many further k-points): 11 s on 16 vCPUs (Intel Xeon).", "r²SCAN single point with band energies (10 atoms, 25 k-points, bands at 1 k-point): 10 s on 4 vCPUs (Intel Xeon).", "Together these used 3.6 vCPU-hours."]}}